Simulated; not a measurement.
{"film": "amorphous In–Ga oxide (In:Ga = 3:1)", "defect": "a proton", "series": "Protons in whole cells of amorphous In–Ga–Zn oxides, from film to film", "method": "Plane-wave PAW DFT in our DFT code, at the one k-point (¼, ¼, ¼) and at the film's own fixed lattice. r²SCAN found the structures, with the middle of a smooth cutoff at 330 eV in the searches and then at 540 eV. HSE06, DD-PBE0 and HISS are single points at those structures, at 510 eV. DD-PBE0 has 1/ε∞ = 0.255 of exact exchange, by the film's calculated ε∞, and HISS is a double range-separated hybrid. An even number of electrons was relaxed without spin, and then tested for a lower magnetic state in r²SCAN, but not in the hybrids. \"HSE06, relaxed\" has each structure converged again in HSE06. The search alone was at the k-point (½, ½, ½). A site is named by the metals about its O in the perfect film. The proton was relaxed from three starts on every O, and from more on the lower ones, with no anneal of the film. The hydride was relaxed in holes throughout the cell, and again about the lowest. A minimum or a hop wasn't kept if its atoms that move over 0.5 Å are 20 or more, and form a chain across the cell, and so join their own images. A glass can relax for good when it's disturbed. So at low or limiting minima the defect was undone and the film relaxed, and any gain of over 0.05 eV was added back there, and at each minimum that is nearer to that film than to the first. That test can miss a gain, so a low site may still owe some of its depth to one. It can also find a gain that a form hadn't taken, which puts that form too high. At −1, H was also searched throughout the cell as a hydroxyl beside two electrons that metals trap, mostly by drawing two metals together as the O between them made way. That search was at (¼, ¼, ¼), and passed over any form whose undoing left the glass itself lower. Each such form has its own correction for images. It had no hops, so how fast it arises is unknown. Hops between those minima were then tried in rounds, the likeliest to carry the flow first, by nudged elastic bands or from guessed saddles, and each saddle was converged and relaxed down both sides. It gets the lesser of their gains, and lies no lower than either. A converged elastic band also joins its own ends, at its top, and a low one that failed to was run longer, with twice the images. A band can step over a narrow saddle or a gain, or pass through a minimum or a hop that spans the cell, and so may join its ends too low. The search paired only minima whose O lie within 3.5 Å in the perfect film, and tried at most two hops between two O. But the film can shift two O together, so a last stage also allowed pairs whose O lie further apart, and any hop that was guessed to be low. It tried those that were likely to lower the way across, in up to six rounds. The long-range barrier is the top of the lowest way that was found from a site to its own periodic image, over the cell's lowest site, without the zero-point energy. The diffusivity D is that of one defect in equilibrium on the whole periodic network, as the mean of three axes. The search aims at the lowest way in any direction, so D is often that of one channel, which repeats from cell to cell. Rates are from harmonic transition-state theory with quantum modes and no thermal expansion, times Skodje and Truhlar's tunnelling factor for a parabolic barrier. A prefactor is one saddle's rate divided by exp(−barrier/kT), so it includes the zero-point energy, which the barrier leaves out. Every method's rate has r²SCAN's prefactor, in which any other mode within 15 cm⁻¹ of zero counts as 15. The modes are the whole cell's, at the search's settings. A site's share of the time includes its vibrations' free energy, and a rate from the lowest site counts only for that site's share. Only the sites and saddles that matter most were converged at 540 eV, and have their own hybrids and modes. The rest keep the search's energies, moved as those moved on average, though a hybrid can reorder them by a few tenths of an eV. A linear fit of ours, of the hybrids' energies to interatomic distances, then picked any further minima of charge +1 that a hybrid might put under the lowest, and up to three of those were converged too. One was passed over if it lay in another relaxed film, or if its own or a neighbour's undoing showed a gain in r²SCAN, or by that fit one of over half its depth in a hybrid. No value is the fit's. It also picked saddles to converge, where their assumed heights made a hybrid's way across seem too low or too high. A step's free energy is never taken as lower than that of either end. Where unconverged minima more than halved D in that way, the weightiest were converged too. A missed hop would make D too low, and a missed deeper site too high. A real film also has rarer and deeper sites than one cell, and other defects that trap, so fewer defects should move more slowly there. A formation energy has the Fermi level at the same method's conduction edge, with the atoms at rest, counts O from ½O₂ and H from ½H₂, and has Kumagai and Oba's correction for a charge's images, as the mean over the cell's converged structures at that charge. The level is the Fermi level at which the lowest forms that were found at the two charges tie, wherever they lie in the cell. It's counted from that edge, so one in the gap is negative. D at the edge is for the Fermi level at the conduction edge, if the proton freely becomes the cell's lowest hydride or, where that was searched, its lowest hydroxyl beside two trapped electrons, which are assumed not to move. It counts H's own three modes in each. A hydride can in fact hop, which may raise it by several decades where the (+1/−1) level is in the gap, while a lower form at −1 would lower it. In, Ga and Zn count as bonded to O within 2.65, 2.35 and 2.5 Å, and to H within 2.45, 2.2 and 2.25. A bond to O is broken or made if it passes that by 0.15 Å on both sides.", "film's_making": "The film is modelled by 8 cubic, periodic and stoichiometric cells of 180 atoms, with no surface and no hydrogen of their own. A learned potential cooled each from a melt, at 10 K/ps from 1,900 to 700 K, at no pressure. r²SCAN relaxed the cells to zero pressure, though a cube keeps a shear stress of about 1 GPa, and aged them: it put a vacancy (neutral, and +2) or a proton at each O, or a hydride beside each metal atom, relaxed, undid that and relaxed again, and kept any form that was over 0.04 eV lower with no O–O or metal–metal bond. A wider search can still find lower ones. A sputtered or ALD film isn't made so, and its structure may differ.", "known_errors": "In six cells of different compositions, r²SCAN's search went on with more starts at every O and about 70% more hops, but within its limits on which minima it pairs. That moved the barrier by at most 0.04 eV (3%), and D at 300 °C by at most 0.4 of a decade. An anneal by a learned potential, of 32 ps at up to 900 K, then led to a deeper site in two, by 0.12 and 0.18 eV (9 and 15% of the barrier, and about a decade in D), or in all six, by up to 0.5, if changes that span the cell count. In 14 cells the lowest site and the two weightiest saddles were converged again in a cell eight times as large, in r²SCAN at the lower cutoff and with no new search. The heights of 27 saddles moved by 0.12 eV (root mean square; 9% of the mean barrier), and by up to 0.3, while 1 didn't converge. None of those cells was of lowered density. Some of a site's depth in a hybrid may be a gain of the film's that r²SCAN lacks. The remaining tests were of single hops in such films. At the full cutoff and with opposite finite differences, 12 hops' r²SCAN prefactors moved by 0.08 of a decade (root mean square; 20%), but the harmonic approximation itself wasn't tested. At the same structures, 31 r²SCAN barriers differed in VASP by 0.05 eV (root mean square; 6%). Against the RPA at the same structures, 36 barriers of defects with H were on average 12% lower in r²SCAN, and 7 to 8% in HSE06 and DD-PBE0, while HISS's scattered by 12%. For 24 of bare vacancies, the root mean square difference was 5% in HSE06 and DD-PBE0, 10% in r²SCAN and 14% in HISS.", "lab_check": "For H⁺ in crystalline In₂O₃, HSE06's diffusivity at 450 °C was 6 times the measured one, within our bar of 30 times, but its activation energy was 44% (0.21 eV) too high, which misses our bar of 25%. In amorphous InGaZnO₄, HSE06's diffusivity (a geometric mean of eight cells) was off from four measured ones by a factor of 12 (from the logarithms' root mean square), within the bar of 30, being about 12 times too low at 100 °C and 19 times too high at 400. Its activation energy was 54% (0.44 eV) over the slope through those four, which misses the bar of 25%, and the other methods' were 46 to 68% over. The search was widened after the first comparison, in which HSE06 had a factor of 14 and 61%. The four are from one study, by way of a later paper's figure, of films rich in H whose ratio we took to be 1:1:1, and don't lie on one line: deuterium's slope up to 200 °C is 0.89 eV, and H's from 300 °C is 1.29. In crystalline ZnO, where we set no bar as measured slopes disagree, HSE06's diffusivity at 300 °C was about 85 times two measured ones, which traps may lower. Models of films' anneals and transistors' drift that were built on like calculations have missed their tests against measurements.", "cell": {"name": "cell 4", "atoms": "In54 Ga18 O108", "side_Å": 13.26, "film's_density_g/cm³": 6.51, "defects_per_cm³": "4e+20"}, "search": "481 relaxations and 380 tried hops (20 of them in the last stage) gave 366 minima and 308 saddles that were kept. Of those, 8 sites and 11 tops were converged at 540 eV and kept, which in r²SCAN at 300 °C have 81% of the defect's time and 82% of the resistance. The main ones are given.", "lowest_sites": [{"site": "O 146 (In4)", "hydrogen": [{"nearest_O_Å": 0.993, "next_O_Å": 1.72, "between_those_O_Å": 2.69, "nearest_O's_metals": "In at 2.12 Å (6 O), In at 2.38 Å (6 O), In at 2.51 Å (6 O)", "Bader_charge_e": 0.61}], "film's_change": {"furthest_move": "O by 1.30 Å", "move_over_0.5_Å": "10 O and 5 In", "bonds_broken": "9 In–O", "bonds_made": "6 In–O and 1 Ga–O"}, "over_the_lowest_eV": {"r²SCAN": 0.0, "HSE06": 0.03, "DD-PBE0": 0.03, "HISS": 0.14, "HSE06, relaxed": 0.05}, "share_of_the_defect's_time_in_r²SCAN": {"100 °C": "11%", "400 °C": "4%"}, "notes": ["Here or in a minimum beside it the film itself has relaxed for good, for which 0.10 eV, from the search, was added to every method's energy."]}, {"site": "O 151 (In2Ga)", "hydrogen": [{"nearest_O_Å": 0.981, "next_O_Å": 1.87, "between_those_O_Å": 2.57, "nearest_O's_metals": "Ga at 2.15 Å (6 O), In at 2.18 Å (6 O), In at 2.33 Å (5 O)", "Bader_charge_e": 0.59}], "film's_change": {"furthest_move": "In by 0.38 Å"}, "over_the_lowest_eV": {"r²SCAN": 0.03, "HSE06": 0.1, "DD-PBE0": 0.1, "HISS": 0.26, "HSE06, relaxed": 0.08}, "share_of_the_defect's_time_in_r²SCAN": {"100 °C": "55%", "400 °C": "30%"}}, {"site": "O 128 (In4)", "hydrogen": [{"nearest_O_Å": 0.979, "next_O_Å": 1.98, "between_those_O_Å": 2.95, "nearest_O's_metals": "In at 2.16 Å (5 O), In at 2.36 Å (7 O), In at 2.47 Å (6 O)", "Bader_charge_e": 0.6}], "film's_change": {"furthest_move": "In by 1.42 Å", "move_over_0.5_Å": "1 In and 2 O", "bonds_broken": "2 In–O and 1 Ga–O", "bonds_made": "2 In–O and 1 Ga–O"}, "over_the_lowest_eV": {"r²SCAN": 0.08, "HSE06": 0.0, "DD-PBE0": 0.0, "HISS": 0.0, "HSE06, relaxed": 0.0}, "share_of_the_defect's_time_in_r²SCAN": {"100 °C": "1%", "400 °C": "1%"}, "notes": ["This site came from another search of the cell, and was added once this one had ended. No hop from it or form at −1 about it was tried here, so the long-range barrier and D hold only once it's in equilibrium with the other sites. The lowest way out of it that a search at a single site found was 0.74 eV high in r²SCAN."]}], "lowest_way_across_in_r²SCAN": {"steps": 25, "sites": "O 172 (In3), O 146 (In4), O 110 (In3Ga), O 101 (In3Ga), O 108 (InGa2), O 124 (In3Ga), O 136 (In2Ga), O 129 (In2Ga), O 99 (In2Ga), O 172 (In3)"}, "limiting_steps": [{"step": "the proton moves to another O", "top": "a saddle", "sites": ["In2Ga", "In3"], "H_moves_Å": 2.72, "film's_change": {"furthest_move": "Ga by 0.64 Å", "move_over_0.5_Å": "1 Ga", "bonds_broken": "1 Ga–O"}, "hydrogen": [{"nearest_O_Å": 1.21, "next_O_Å": 1.25, "between_those_O_Å": 2.37, "nearest_O's_metals": "Ga at 1.89 Å (4 O), In at 2.20 Å (6 O), In at 2.27 Å (5 O)", "Bader_charge_e": 0.6}], "atoms_within_3.5_Å_of_the_moving_H_xyz": "H 0.00 0.00 0.00; O 0.94 -0.76 -0.03; O -0.78 0.75 -0.62; In 0.56 0.11 -2.08; In -2.21 -0.84 -0.43; O -1.83 -0.95 1.55; O 0.69 0.76 2.44; In 2.38 -0.06 1.48; Ga 1.22 -2.54 0.56; In -0.04 2.43 1.54; O -1.27 -2.45 -1.50; O -2.08 1.94 1.53; O 1.04 3.12 -0.09; O 1.73 1.88 -2.36; Ga -2.36 0.49 2.53", "imaginary_wavenumber_cm⁻¹": 1091, "over_the_lowest_site_eV": {"r²SCAN": 1.2, "HSE06": 1.24, "DD-PBE0": 1.25, "HISS": 1.46, "HSE06, relaxed": 1.26}, "prefactor_from_r²SCAN's_lowest_site_THz": {"100 °C": 6700.0, "200 °C": 2400.0, "300 °C": 1300.0, "400 °C": 910.0}, "share_of_the_network's_resistance_in_r²SCAN": {"100 °C": "75%", "400 °C": "33%"}, "sets_the_barrier_in": ["r²SCAN", "HSE06", "DD-PBE0", "HSE06, relaxed"]}, {"step": "the proton turns on its O", "top": "a saddle", "sites": ["In3Ga"], "H_moves_Å": 2.08, "film's_change": {"furthest_move": "O by 0.44 Å", "bonds_broken": "1 In–O", "bonds_made": "1 In–O"}, "hydrogen": [{"nearest_O_Å": 0.962, "next_O_Å": 2.14, "between_those_O_Å": 2.96, "nearest_O's_metals": "In at 2.18 Å (5 O), In at 2.21 Å (6 O)", "Bader_charge_e": 0.53}], "atoms_within_3.5_Å_of_the_moving_H_xyz": "H 0.00 0.00 0.00; O -0.52 -0.06 -0.81; O -0.04 0.80 1.98; Ga 1.04 1.75 0.79; In -1.01 -2.21 -0.76; O 2.41 0.84 0.02; In -1.36 -0.83 2.16; In -0.94 1.81 -1.85; O -0.36 -2.46 1.30; O 0.21 2.83 -0.44; O 1.02 -2.31 -1.59; O -2.74 -1.28 0.59; In 2.97 -1.11 -0.69", "imaginary_wavenumber_cm⁻¹": 368, "over_the_lowest_site_eV": {"r²SCAN": 1.15, "HSE06": 1.38, "DD-PBE0": 1.39, "HISS": 1.66, "HSE06, relaxed": 1.41}, "prefactor_from_r²SCAN's_lowest_site_THz": {"100 °C": 530.0, "200 °C": 410.0, "300 °C": 370.0, "400 °C": 350.0}, "share_of_the_network's_resistance_in_r²SCAN": {"100 °C": "9%", "400 °C": "10%"}}, {"step": "the proton turns on its O", "top": "a saddle", "sites": ["In3"], "H_moves_Å": 2.41, "film's_change": {"furthest_move": "O by 0.47 Å", "bonds_made": "1 In–O"}, "hydrogen": [{"nearest_O_Å": 0.957, "next_O_Å": 2.32, "between_those_O_Å": 2.91, "nearest_O's_metals": "In at 2.09 Å (6 O), In at 2.12 Å (6 O)", "Bader_charge_e": 0.54}], "atoms_within_3.5_Å_of_the_moving_H_xyz": "H 0.00 0.00 0.00; O -0.26 -0.60 0.70; O -1.27 0.12 -1.93; In 0.33 1.45 -1.89; In -2.02 0.22 1.56; In 1.38 -1.63 1.49; O 1.90 1.77 -0.62; O -1.40 2.23 1.26; Ga -1.65 -1.68 -1.90; O 3.08 -0.49 0.64; O -2.45 -2.17 -0.34; O 2.14 -1.09 -2.44; O -3.35 0.72 -0.15", "imaginary_wavenumber_cm⁻¹": 530, "over_the_lowest_site_eV": {"r²SCAN": 1.24, "HSE06": 1.3, "DD-PBE0": 1.3, "HISS": 1.41, "HSE06, relaxed": 1.29}, "prefactor_from_r²SCAN's_lowest_site_THz": {"100 °C": 640.0, "200 °C": 600.0, "300 °C": 600.0, "400 °C": 610.0}, "share_of_the_network's_resistance_in_r²SCAN": {"100 °C": "2%", "400 °C": "10%"}}, {"step": "the proton moves to another O", "top": "a saddle", "sites": ["In3Ga", "In4"], "H_moves_Å": 1.66, "film's_change": {"furthest_move": "In by 0.54 Å", "move_over_0.5_Å": "1 In"}, "hydrogen": [{"nearest_O_Å": 1.131, "next_O_Å": 1.31, "between_those_O_Å": 2.42, "nearest_O's_metals": "In at 2.02 Å (5 O), In at 2.10 Å (6 O), In at 2.50 Å (6 O)", "Bader_charge_e": 0.58}], "atoms_within_3.5_Å_of_the_moving_H_xyz": "H 0.00 0.00 0.00; O 0.69 0.26 0.86; O -0.85 0.02 -0.99; In -1.23 1.74 0.23; In 2.12 -0.39 -0.42; O -1.92 0.29 1.56; In -0.15 -0.88 2.41; O 1.47 1.22 -1.73; O -0.76 -2.32 0.93; In -2.47 -1.11 -0.09; In -0.44 0.92 -2.95; O 1.83 -2.26 -1.21; In -0.01 -3.21 -0.79; O 0.14 3.34 0.16; O -1.85 -2.51 -1.49", "imaginary_wavenumber_cm⁻¹": 360, "over_the_lowest_site_eV": {"r²SCAN": 1.38, "HSE06": 1.29, "DD-PBE0": 1.3, "HISS": 1.29, "HSE06, relaxed": 1.3}, "prefactor_from_r²SCAN's_lowest_site_THz": {"100 °C": 910.0, "200 °C": 640.0, "300 °C": 500.0, "400 °C": 420.0}, "share_of_the_network's_resistance_in_r²SCAN": {"100 °C": "0%", "400 °C": "1%"}, "sets_the_barrier_in": ["HISS"]}], "long-range_barrier_eV": {"r²SCAN": 1.2, "HSE06": 1.24, "DD-PBE0": 1.25, "HISS": 1.29, "HSE06, relaxed": 1.26}, "its_range_across_methods": {"eV": 0.09, "percent_of_their_mean": 8}, "that_barrier_plus_the_lowest_site's_formation_energy_eV": {"r²SCAN": -0.14, "HSE06": -0.05, "DD-PBE0": 0.28, "HISS": 0.19, "HSE06, relaxed": 0.02}, "level_(+1/−1)_between_the_lowest_forms,_with_H⁻_alone_at_−1,_from_the_conduction_edge_eV": {"r²SCAN": 1.31, "HSE06": 1.15, "DD-PBE0": 0.83, "HISS": 0.78, "HSE06, relaxed": 1.1}, "that_level_with_the_lower_of_H⁻_and_a_hydroxyl_beside_two_trapped_electrons_eV": {"r²SCAN": 1.04, "HSE06": 0.95, "DD-PBE0": 0.65, "HISS": 0.66, "HSE06, relaxed": 0.88}, "methods_agree_on_that_one's_sign": true, "note_on_it": "In r²SCAN and HSE06 it rests on a shallow trap, whose electrons the band may take in a larger cell.", "diffusivity": {"100 °C": {"log10_of_D_in_cm²/s": {"r²SCAN": -15.4, "HSE06": -15.5, "DD-PBE0": -15.6, "HISS": -16.8, "HSE06, relaxed": -15.8}, "range_in_decades": 1.4, "log10_of_D_at_the_edge": "the same", "proton's_over_deuteron's_in_r²SCAN": 4.3}, "200 °C": {"log10_of_D_in_cm²/s": {"r²SCAN": -12.6, "HSE06": -12.6, "DD-PBE0": -12.7, "HISS": -13.4, "HSE06, relaxed": -12.8}, "range_in_decades": 0.8, "log10_of_D_at_the_edge": "the same", "proton's_over_deuteron's_in_r²SCAN": 2.7}, "300 °C": {"log10_of_D_in_cm²/s": {"r²SCAN": -10.7, "HSE06": -10.7, "DD-PBE0": -10.8, "HISS": -11.2, "HSE06, relaxed": -10.9}, "range_in_decades": 0.5, "log10_of_D_at_the_edge": "the same", "proton's_over_deuteron's_in_r²SCAN": 2.1}, "400 °C": {"log10_of_D_in_cm²/s": {"r²SCAN": -9.3, "HSE06": -9.4, "DD-PBE0": -9.5, "HISS": -9.8, "HSE06, relaxed": -9.5}, "range_in_decades": 0.4, "log10_of_D_at_the_edge": "the same", "proton's_over_deuteron's_in_r²SCAN": 1.8}}, "Arrhenius_fit_of_D": {"activation_energy_eV": {"r²SCAN": 1.01, "HSE06": 1.01, "DD-PBE0": 1.03, "HISS": 1.17, "HSE06, relaxed": 1.04}, "log10_of_D0_in_cm²/s": {"r²SCAN": -1.8, "HSE06": -1.8, "DD-PBE0": -1.8, "HISS": -0.9, "HSE06, relaxed": -1.7}}, "notes": ["The defect was undone at 79 minima of charge +1, and gains of up to 0.10 eV were added back at 12 of all 366. Without that, r²SCAN's barrier in the search would be 1.29 eV and not 1.19.", "At 1 of these sites and saddles the modes failed, or didn't suit a minimum or a saddle, so the others' stand in."], "run_times": ["rough r²SCAN relaxations of a search, in our DFT code, 6 runs (180 atoms): 26 to 163 s each on 8 vCPUs (AMD EPYC, Intel Xeon).", "rough r²SCAN searches for saddles, from guesses or nudged elastic bands, with their descents, in our DFT code, 120 runs (181 atoms): 26 to 108 s each on one H200.", "rough r²SCAN relaxations of a search, in our DFT code, 78 runs (180 atoms): 7 to 22 s each on one H200.", "rough r²SCAN nudged elastic bands with twice the images, and their saddles and descents, in our DFT code (181 atoms): 55 s on one H200.", "rough r²SCAN searches for saddles, from guesses or nudged elastic bands, with their descents, in our DFT code, 20 runs (181 atoms): 112 to 679 s each on 8 vCPUs (AMD EPYC, Intel Xeon).", "rough r²SCAN relaxations of a search, in our DFT code (180 atoms): 14 s on one H100.", "r²SCAN relaxation and single point, in our DFT code, 6 runs (181 atoms): 14 to 24 s each on one H200.", "single points in HSE06, DD-PBE0, HISS, with the search for lower states, in our DFT code, 17 runs (181 atoms): 38 to 63 s each on one H200.", "HSE06 relaxation and single point, in our DFT code, 6 runs (181 atoms): 21 to 28 s each on one H200.", "the whole cell's rough r²SCAN force constants, by finite differences, in our DFT code, 17 runs (181 atoms): 137 to 185 s each on one H200.", "r²SCAN saddle search and single point, in our DFT code, 11 runs (181 atoms): 13 to 19 s each on one H200.", "HSE06 saddle search and single point, in our DFT code, 11 runs (181 atoms): 31 to 44 s each on one H200.", "the molecule H₂ in each method, in our DFT code (2 atoms): 44 s on one H200.", "r²SCAN relaxation and single point, in our DFT code (181 atoms): 320 s on 8 vCPUs (Intel Xeon).", "single points in HSE06, DD-PBE0, HISS, with the search for lower states, in our DFT code, 3 runs (180 to 181 atoms): 42 to 80 s each on one H100.", "HSE06 relaxation and single point, in our DFT code, 2 runs (181 atoms): 31 s each on one H100.", "the whole cell's rough r²SCAN force constants, by finite differences, in our DFT code, 2 runs (181 atoms): 176 to 239 s each on one H100.", "r²SCAN relaxation and single point, in our DFT code, 2 runs (180 to 181 atoms): 18 to 19 s each on one H100."]}